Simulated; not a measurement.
{"film": "amorphous In–Ga–Zn oxide (In:Ga:Zn = 1:2:1)", "defect": "an oxygen vacancy", "method": "Plane-wave PAW DFT in VASP 6.6.1, with the potentials In_d, Ga_d_GW, Zn, O and H, at 450 eV, in a periodic amorphous cell of about 72 metal atoms, made self-consistent at the one k-point (¼, ¼, ¼). Each run begins with a rough one in PBEsol, which in a charged cell gives a BRMIX warning, as it starts from neutral atoms. Every run is a single point at a structure that r²SCAN relaxed in our DFT code, in a cell that a learned potential had quenched. A defect's structure is a minimum from a search about one site. It needn't be the lowest there, nor its charge the stable one. The cell has one defect for about 100 O, and a uniform background cancels any charge. Its O are matched to the perfect film's by the least movement, which also names any vacant site, and a distance from the defect is from the nearest of that site and its H. r²SCAN and LAK are meta-GGAs, and HSE06 is a screened hybrid. A quadrupole coupling, as NMR sees it, is C_Q = eQV_zz/h, where V_zz is the largest principal value in size of the electric field gradient at the nucleus, with the atoms at rest and no spin. η is that tensor's asymmetry, from 0 to 1, and near 1 the sign of C_Q means little. Q is 2.85783 for ²H, −25.58 for ¹⁷O, 772 for ¹¹⁵In, 107 for ⁷¹Ga and 122 for ⁶⁷Zn, in mb (Pyykkö, Mol. Phys. 116, 1328, 2018), the last good to 8%. The cores are frozen, so their polarisation is left out. The atoms described are any H, any hydroxyl's O, the nearest metal to any H on metal and, where electrons are trapped, the nearby metal or pair of metals whose spheres gain most s electrons in r²SCAN. Beside an H, those must also match the metals that hold the electrons in our DFT code. If that leaves no O or no metal, the most changed one is added, which is that within 4 Å whose 1s level the defect moves most, up or down. In, Ga and Zn count as bonded to O within 2.65, 2.35 and 2.5 Å, and to H within 2.45, 2.2 and 2.25, and H to O within 1.3.", "film's_making": "The film is modelled by 8 cubic, periodic and stoichiometric cells of 171 atoms, with no surface and no hydrogen of their own. A learned potential cooled each from a melt, at 10 K/ps from 1,900 to 700 K, at no pressure. r²SCAN relaxed the cells to zero pressure, though a cube keeps a shear stress of about 1 GPa, and aged them: it put a vacancy (neutral, and +2) or a proton at each O, or a hydride beside each metal atom, relaxed, undid that and relaxed again, and kept any form that was over 0.04 eV lower with no O–O or metal–metal bond. A wider search can still find lower ones. A sputtered or ALD film isn't made so, and its structure may differ.", "known_errors": "Against PySCF's r²SCAN with all electrons in 11 small molecules, the gradients at In, Ga and Zn were on average 10 to 12% too small with the usual potentials, and 2 to 4% with semicore ones, which free the next s and p shells. With either they were about 4% too small at O, and 3% too large at H. In four cells of amorphous InGaZnO₄, semicore potentials raised In's by 10%, Ga's by 9% and Zn's by 4%. No value here is corrected for that. In five defects' cells with the usual potentials, a cutoff of 600 eV or four k-points moved an element's in r²SCAN by under 1% on average. No larger cell was tried, and no second code has repeated a film.", "lab_check": "Against seven measured couplings of Zn, Ga and O in crystalline oxides and hydroxides, r²SCAN's median miss was 20%, which misses our bar of 15%, LAK's 20% and HSE06's 18%. r²SCAN's were 20 to 26% too small at three Ga, 43% at the one Zn, and up to 17% too large at three O. With semicore potentials, which we tried afterwards, its median miss was 18%. We found none at In or H, or in a film.", "series": "Quadrupole couplings: oxygen vacancies in amorphous In–Ga–Zn oxide (In:Ga:Zn = 1:2:1)", "cell": {"name": "cell 1, site 132", "atoms_with_no_defect": "In18 Ga36 Zn18 O99", "side_Å": 12.86, "film's_density_g/cm³": 5.66}, "charge": "+2", "metals_about_the_vacant_site_in_the_perfect_film": "Ga2Zn", "atoms_within_4_Å_of_the_defect_or_described_below,_by_their_numbers_in_this_cell,_xyz_in_Å": "the vacant site: 0.00 0.00 0.00; O 88: 0.55 1.74 -0.50; Zn 63: 1.90 0.39 -1.11; Ga 26: -1.30 1.66 -0.83; Ga 25: 0.16 -2.10 0.95; O 72: 1.62 -1.67 -0.15; O 116: -0.19 -0.89 2.33; O 81: -1.39 0.61 -2.32; O 113: -1.50 -2.46 0.18; Ga 19: 0.19 0.84 2.90; O 160: -2.85 1.17 0.04; Ga 32: 1.32 2.84 0.85; O 86: 1.68 1.71 2.24; O 154: -1.30 1.84 2.46; O 90: 1.91 -0.63 -2.78; O 143: -0.23 -2.42 -2.65; Zn 66: -2.96 0.92 2.00; Ga 46: -1.65 -2.97 -1.63; In 4: 1.72 -2.72 -2.04; Ga 53: -3.02 -0.28 -2.46; O 100: 3.00 -1.24 2.20; O 74: 3.78 0.71 -0.76", "nuclei": [{"nucleus": "¹⁷O of atom 72", "is": "the most changed O within 4 Å", "neighbours_(and_how_many_O_each_metal_has)": "Ga at 1.88 Å (4 O), Ga at 1.94 Å (4 O), In at 2.16 Å (5 O), Zn at 2.29 Å (4 O)", "from_the_defect_Å": 2.33, "in_the_perfect_film": "Ga at 1.84 Å (4 O), Ga at 1.93 Å (5 O), In at 2.10 Å (5 O), Zn at 2.30 Å (5 O)", "moved_from_there_Å": 0.23, "in_the_perfect_film_in_r²SCAN": {"C_Q_MHz": 3.7, "η": 0.93}, "C_Q_MHz": {"r²SCAN": -3.7, "LAK": -3.63, "HSE06": -3.76}, "η": {"r²SCAN": 0.54, "LAK": 0.53, "HSE06": 0.53}}, {"nucleus": "⁷¹Ga of atom 25", "is": "the most changed metal within 4 Å", "neighbours": "O at 1.86, 1.87, 1.87 and 1.88 Å; nearest metal Ga at 2.88 Å", "from_the_defect_Å": 2.31, "in_the_perfect_film": "O at 1.87, 1.88, 1.92, 1.93 and 2.17 Å; nearest metal Ga at 3.00 Å", "moved_from_there_Å": 0.45, "in_the_perfect_film_in_r²SCAN": {"C_Q_MHz": 6.5, "η": 0.57}, "C_Q_MHz": {"r²SCAN": 9.5, "LAK": 9.5, "HSE06": 10.1}, "η": {"r²SCAN": 0.35, "LAK": 0.33, "HSE06": 0.33}}], "other_atoms_within_4_Å": {"columns": "the atom (and its neighbours), its distance from the defect in Å, C_Q in MHz in the perfect film in r²SCAN, the same here in r²SCAN, LAK and HSE06, and η here in r²SCAN", "rows": ["O 88 (Ga2Zn, was InGa2Zn) 1.89 -2.25 4.21 3.92 4.36 0.42", "Zn 63 (4 O, was 5 O) 2.24 -19.2 28.0 28.7 28.6 0.11", "Ga 26 (4 O, was 5 O) 2.27 -12.8 21.2 21.2 22.1 0.41", "O 116 (Ga3) 2.50 5.31 6.25 5.96 6.42 0.30", "O 81 (InGa2) 2.78 4.48 3.67 3.40 3.83 0.56", "O 113 (InGa2) 2.89 6.96 6.47 5.97 6.73 0.24", "Ga 19 (4 O) 3.02 11.1 8.1 8.1 8.5 0.21", "O 160 (Ga2Zn) 3.08 -5.31 -5.54 -5.33 -5.72 0.74", "Ga 32 (4 O) 3.24 10.8 8.9 9.0 9.3 0.50", "O 86 (Ga2Zn) 3.28 5.17 5.00 4.65 5.22 0.49", "O 154 (Ga2Zn) 3.34 4.70 4.59 4.22 4.83 0.60", "O 90 (InZn3) 3.43 1.30 1.45 1.25 1.58 0.29", "O 143 (InGaZn) 3.60 4.40 4.31 3.98 4.55 0.78", "Zn 66 (4 O) 3.69 24.9 23.1 23.5 23.6 0.90", "Ga 46 (4 O) 3.77 8.2 7.3 7.3 7.6 0.97", "In 4 (5 O) 3.81 -208 -267 -264 -281 0.97", "Ga 53 (4 O) 3.90 21.4 20.0 20.2 20.7 0.76", "O 100 (GaZn2) 3.92 5.05 4.96 4.69 5.11 0.08", "O 74 (InGaZn) 3.92 4.52 4.50 4.16 4.72 0.36"]}, "run_times": ["r²SCAN ground state, with core levels and field gradients, in VASP, 2 runs (170 to 171 atoms): 442 to 694 s each on 16 vCPUs (AMD EPYC, Intel Xeon).", "LAK ground state, with core levels and field gradients, in VASP (170 atoms): 978 s on 16 vCPUs (AMD EPYC).", "HSE06 ground state, with core levels and field gradients, in VASP (170 atoms): 2,706 s on 16 vCPUs (Intel Xeon)."]}